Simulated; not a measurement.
{"formula": "GaAlTe3", "space_group": "Cc", "property": "point defect", "of": {"defect": "Te vacancy", "site": ["Te", "4a", 0.3994, 0.083, 0.6456]}, "method": {"name": "r²SCAN+rVV10 supercell at one k-point, searched from several starting structures in PBEsol, corrected for its size, and set against HSE06's band edges", "program": "VASP 6.6.1, with our DFT code for the band edges and the permittivity, and pydefect 0.10.1 for the correction", "known_error": "Seven anion vacancies' levels were 0.6 eV from measured ones on average; formation energies were 0.5 eV off for Schottky and Frenkel pairs, nearly all in halides, and a like calculation of neutral oxygen vacancies was 0.8 eV off."}, "notes": ["Charges from +2 to −2 were calculated, in a supercell of 50 atoms whose images lie 11.7 Å apart. There, at one mean-value k-point, away from Γ, VASP relaxed 15 defect structures with PBEsol, and then, with r²SCAN+rVV10, the best at each charge that the defect held. A relaxation stops, often at its first step in the second functional, once it is predicted to gain under 4 meV more in the first or 8 meV in the second, and that gain is counted. One that runs out of steps may have up to 50 meV left. The size correction (after Kumagai and Oba) uses a static permittivity of 10.7 to 13.4 by axis. Of three sites it is on the one that is lowest at a charge of +2, by 0.39 and 0.61 eV in PBEsol. Its other charges were started only there, and on another site its levels may differ.", "The remaining notes are on the crystal's structure and ground state.", "Without spin–orbit coupling, a narrow gap in r²SCAN+rVV10 of a compound of Sb, Te, Hg or Tl can be too wide as well as too narrow.", "With spin–orbit coupling a gap in r²SCAN+rVV10 is usually too narrow, so it needn't be nearer the real one than the gap without."], "caution": "Some of these results are doubtful; see the notes after them.", "values": {"host_band_gap_eV": 1.4, "stable_charges": [0, -1], "further_charges_may_be_stable": true, "transition_levels": [{"charges": "0/-1", "above_valence_band_eV": 1.36, "below_conduction_band_eV": 0.04}], "formation_energy_with_fermi_level_at_valence_band_top_eV": {"+2": 1.83, "+1": 2.3, "0": 1.4, "-1": 2.76, "-2": 4.34}, "formation_energy_with_fermi_level_in_mid_gap_eV": 1.4, "growth_for_these_energies": {"favours_the_defect": "most", "chemical_potentials_from_elements_at_0_K_eV": {"Te": -0.19}, "in_equilibrium_with": ["solid Ga₂Te₃ from the Materials Project", "solid Ga₇Te₁₀ from the Materials Project"]}, "opposite_growth": {"chemical_potentials_from_elements_at_0_K_eV": {"Te": -0.05}, "in_equilibrium_with": ["solid Ga₂Te₃ from the Materials Project", "solid Ga₂Te₅ from the Materials Project"], "adds_to_formation_energy_eV": 0.14}, "unpaired_electrons": {"0": 0, "-1": 1}}, "structure": {"cell": {"a": 7.243, "b": 12.686, "c": 7.218, "beta": 108.55}, "sites": [["Ga", "4a", 0, 0.2505, 0], ["Al", "4a", 0.0284, 0.0866, 0.5042], ["Te", "4a", 0.3623, 0.4225, 0.6183], ["Te", "4a", 0.3894, 0.2375, 0.1119], ["Te", "4a", 0.3994, 0.083, 0.6456]], "relaxed_in": "r²SCAN+rVV10", "starting_structure": "a calculated one, made by putting other elements into a structure from the Materials Project or the Crystallography Open Database and relaxing it with the learned potential PET-OMat"}, "ground_state": {"method": "r²SCAN+rVV10", "program": "our DFT code", "energy_above_hull_meV_per_atom": 2, "magnetic_order": "none"}, "notes_on_the_results": {"notes": ["Aligned by the mean electrostatic potential, HSE06's valence-band top lies 0.23 eV below r²SCAN+rVV10's, and its conduction-band bottom 0.19 eV above r²SCAN+rVV10's, whose gap is 0.98 eV with the supercell's settings. These values leave out spin–orbit coupling, which narrows the ground state's gap by 0.15 eV. Unless it is said below, a deep level stays put while those edges move, so its depth changes by that edge's shift.", "No positive state was found to be stable in the gap (though the crossing (+2/0) lies only 0.21 eV inside the valence band).", "At a charge of 0, its nearest Al (at first 2.55 Å away) moves about 0.4 Å inwards, and its nearest Ga (at first 2.57 Å away) moves about 0.55 Å inwards. At a charge of −1, with one unpaired electron and 69% of the atoms' spin on one Al, one Ga and two Te, its nearest Al (at first 2.55 Å away) moves about 0.5 Å inwards, and its nearest Ga (at first 2.57 Å away) moves about 0.65 Å inwards.", "At a charge of +2 it or the atoms near it can rearrange, but the best such structure that was found misses being stable by 0.42 eV where it comes nearest: its nearest Al (at first 2.55 Å away) moves about 0.8 Å outwards, and its nearest Ga (at first 2.57 Å away) moves about 0.85 Å outwards.", "These energies put the crystal 2 meV per atom above its competing phases of other formulas, which is within the functional's error, so it is taken as level with them, which narrows the chemical potentials' range or fixes them.", "A separate search, for the crystal's doping limits, found this defect lower, with a formation energy at the valence-band top of 3.98 eV at a charge of −2, though perhaps on another site. So a stable charge or a level may be missing or wrong here.", "At a charge of −2, where it isn't stable, the last carriers may be the band's own, which only so small a cell holds near the defect. The level (0/−1) lies inside r²SCAN's own conduction band, and would leave the gap if it moved with that edge to HSE06's. The level (0/−1) lies so near the conduction-band bottom that the charge −1 may not be stable."]}, "run_times": {"this_property": ["Our DFT code, r²SCAN single point, 2 runs (10 atoms): 13 s (36 k-points) and 28 s (5×5×5 k-mesh) on 4 vCPUs.", "Our DFT code, r²SCAN single point with band energies (10 atoms, 36 k-points, bands at 79 k-points): 13 s on 16 vCPUs (AMD EPYC).", "Our DFT code, r²SCAN single point with band energies, 3 runs (10 atoms, 36 k-points): from 18 s (bands at 10 k-points) to 29 s (bands at 45 k-points) on 4 vCPUs (AMD EPYC), summing to 69 s.", "Our DFT code, HSE06 single point with band energies (10 atoms, 60 k-points, bands at 4 k-points): 3.8 min on 16 vCPUs (Intel Xeon).", "Our DFT code, r²SCAN single point with band energies (10 atoms, 4×4×4 k-mesh, bands at 4 k-points): 19 s on 4 vCPUs (Intel Xeon).", "Our DFT code, r²SCAN DFPT Γ-point phonons, permittivity and Born charges with their ground state (10 atoms, 80 k-points, 7×7×7 k-mesh for the density and further k-points of its own for the field's response): 6.0 min on 16 vCPUs (Intel Xeon).", "pydefect, finite-size charge corrections, 16 runs: 2 to 3 s each on 4 vCPUs, summing to 34 s.", "Its runs, timed or not, include those on the perfect crystal, and any on an element, but not those behind its hull of competing phases."]}}